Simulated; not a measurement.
{"material": "amorphous C₅₄Si₂₈N₁₈ at 2.683 g/cm³", "nominal_atomic_percent": {"C": 54.0, "N": 18.0, "Si": 28.0}, "how_its_cells_were_made": "Learned potentials (NEPs) cooled 6 melts of about 100 atoms (starting temperature 3900 to 4400 K) at 8.6 to 38 K/ps, at the stated density. Of several coolings of each, the amorphous one of lowest energy was annealed by the learned potential PET-MAD. The amorphous ones were 4 from NEP89. VASP, in r²SCAN+rVV10 without spin, then relaxed each glass's atoms at 0 K. Springs hindered gas molecules from forming while it was hot. The density is an input. So fast a quench leaves far more dangling bonds than a real film has, and the composition may really crystallise or unmix.", "caution": "Some of these results are doubtful; see the notes after them.", "cell": "Number 4 of 4. One cell's values scatter about the glass's.", "atoms_in_the_cell": {"C": 54, "N": 18, "Si": 28}, "structure": {"method": "A learned potential's quench, last relaxed in r²SCAN+rVV10 by our DFT code.", "cubic_cell_side_angstrom": 10.145, "positions_angstrom": {"C": [[2.03, 6.1, 2.38], [2.13, 3.87, 8.47], [0.8, 4.14, 8.2], [3.96, 2.73, 6.15], [0.41, 5.62, 5.24], [9.45, 3.86, 10.07], [2.73, 2.44, 8.49], [8.69, 7.77, 6.91], [5.65, 1.89, 8.78], [9.93, 5.73, 1.47], [9.75, 9.83, 7.96], [6.81, 5.51, 9.82], [5.24, 2.25, 6.27], [8.76, 1.35, 9.55], [7.1, 0.99, 6.83], [8.71, 4.15, 6.07], [4.49, 3.57, 3.92], [1.41, 6.72, 5.8], [2.99, 1.95, 6.98], [3.69, 3.67, 5.04], [2.95, 5.04, 8.67], [7.67, 6.57, 0.14], [4.29, 4.71, 9.25], [5.27, 7.62, 8.6], [0.31, 0.99, 7.75], [2.6, 4.68, 5.17], [7.34, 9.86, 7.33], [9.64, 2.0, 8.57], [2.58, 6.36, 8.25], [9.27, 3.09, 5.39], [0.25, 4.63, 0.79], [0.59, 3.07, 5.35], [0.55, 6.02, 2.71], [5.65, 2.63, 3.81], [1.23, 4.3, 5.26], [9.92, 3.31, 8.79], [8.45, 6.09, 1.41], [7.43, 9.61, 8.86], [8.62, 6.48, 6.46], [2.37, 4.75, 1.9], [7.48, 8.61, 6.5], [5.94, 1.73, 7.44], [6.08, 2.14, 5.13], [9.84, 8.69, 7.2], [7.29, 1.55, 5.44], [8.46, 2.05, 4.57], [2.68, 6.11, 5.16], [1.48, 6.3, 7.32], [8.91, 9.99, 9.22], [0.52, 5.32, 7.51], [9.99, 5.94, 3.86], [1.45, 3.96, 1.24], [3.73, 2.3, 1.3], [9.6, 5.37, 6.42]], "N": [[4.1, 0.26, 3.43], [2.89, 9.53, 8.3], [0.57, 8.15, 0.68], [4.67, 7.61, 3.28], [8.87, 10.07, 1.98], [1.24, 1.06, 3.05], [9.58, 9.32, 4.52], [7.19, 5.06, 4.03], [1.95, 10.03, 5.5], [7.83, 3.19, 1.83], [4.63, 8.96, 5.88], [6.29, 0.85, 1.34], [3.43, 8.07, 0.64], [2.11, 8.47, 3.23], [6.35, 8.4, 1.17], [5.87, 5.99, 6.64], [1.22, 0.69, 0.38], [6.72, 9.46, 3.73]], "Si": [[4.21, 2.76, 9.57], [3.96, 3.94, 2.19], [1.62, 2.01, 1.51], [7.9, 4.45, 0.69], [7.27, 5.35, 5.79], [9.2, 2.31, 1.06], [4.88, 7.56, 1.53], [7.14, 9.68, 2.06], [5.08, 5.35, 0.76], [1.3, 1.57, 6.22], [7.97, 8.57, 4.61], [6.76, 8.11, 9.64], [5.73, 7.82, 6.8], [0.67, 8.64, 5.61], [7.35, 3.36, 3.46], [2.4, 10.09, 3.67], [4.96, 1.41, 2.36], [3.45, 7.95, 9.01], [5.06, 9.12, 4.13], [5.57, 5.75, 8.38], [1.87, 0.79, 8.94], [8.22, 6.35, 3.38], [3.06, 7.06, 3.66], [6.85, 1.06, 9.81], [10.0, 9.61, 0.61], [1.93, 7.83, 1.52], [3.39, 10.04, 6.71], [9.64, 0.64, 3.47]]}}, "density": {"method": "It's an input.", "g_per_cm3": 2.68}, "pressure": {"method": "The static pressure at that density, in r²SCAN+rVV10 by our DFT code.", "known_error": "It was within 1.5 GPa of VASP's in 19 films. It depends on the quench, and isn't a prediction of a deposited film's stress.", "gpa": -5.5}, "thermal_conductivity": {"method": "Calculated by the harmonic theory of Allen and Feldman, in r²SCAN+rVV10 without spin, by our plane-wave PAW DFT code. That relaxed the cell's atoms again at its volume, to 0.003 eV/Å, and found its force constants by perturbation theory, at 500 eV and the k-point (¼, ¼, ¼). They were interpolated to 4×4×4 wavevectors. The long-ranged forces of the Born charges are left out in this cell, where the filled and empty levels at that k-point, which may be a defect's, lie within 0.5 eV, and the levels there are smeared by 0.05 eV. A mode's diffusivity sums its couplings to the others by the heat flux, and we gave that sum's delta function a Gaussian's standard deviation of 2.1 meV, which is four spacings of the lower half of the modes. The modes have Bose–Einstein statistics, and the structure is frozen at every temperature. Anharmonicity, the long free paths of sound waves, any electrons' heat and a film's interfaces are left out.", "known_error": "It failed its check, and can read far too low. For 17 films of silicon nitride, silicon and carbon at room temperature, it gave a median 0.7 of the measured value, and 0.4 to 1.0 for eight in ten. It told them apart no better than one constant does. Hydrogenated silicon came out at a third of the measured value, and a bulk diamond-like carbon at under a tenth. Three carbon films read 0.8 to 1.5 at room temperature, and 0.4 to 0.9 at 100 K.", "cautions": ["Some of these results are doubtful; see the notes after them."], "at_300_k_w_per_m_k": 1.29, "along_x_y_and_z_at_300_k_w_per_m_k": [1.32, 1.22, 1.32], "by_temperature_w_per_m_k": {"100 K": 0.468, "150 K": 0.761, "200 K": 0.989, "250 K": 1.16, "300 K": 1.29, "400 K": 1.45, "500 K": 1.55, "600 K": 1.61}, "notes_on_the_results": {"cautions": ["In this cell, halving or doubling the Gaussian changes the value at 300 K by 11%.", "In this cell, halving or doubling the Gaussian changes the value at 100 K by 26%."]}}, "notes_on_the_results": {"caution": ["Some or all of this glass's cells have partly unmixed, into domains about as wide as a cell. So the values can depend on the cell's size, and needn't be a uniform glass's."], "remarks": ["2 of the 6 melts ended with crystallites or stacked layers, and are left out."]}, "run_times": ["r²SCAN+rVV10 relaxation, perturbation theory and Allen–Feldman sums in our DFT code (100 atoms): 467 s on 16 vCPUs (AMD EPYC)."]}